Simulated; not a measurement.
{"formula": "Ba2Mn2TiSi2O9(PO4)", "space_group": "P-1", "property": "relaxed structure and formation energy", "method": {"name": "r²SCAN+U (U = 1.7 eV on Mn and 1.4 eV on Ti)", "program": "dft", "known_error": "On oxides and halides with a U in our tests, it missed measured formation enthalpies by 0.03 eV per atom and volumes by 1% on average. Its competing phases and elements may have used any of our builds. Put on one zero, their energies agreed within 0.13 meV per atom in nine of ten, but about one magnetic run in fifty ended in another state."}, "notes": ["A learned potential took the relaxation's first steps, and DFT finished it. No distortion of lower symmetry was looked for, except any that an order of spins or orbitals brings, so the crystal may be unstable against one.", "The hull is built from a list of measured and predicted phases of these elements, in the same method. Most of those were relaxed by a learned potential and then loosely by DFT, which in a few left the potential's cell as it was.", "The energies of the metals with a U, and of O₂, F₂ and Cl₂, each have a shift that is fitted to measured formation enthalpies.", "A label such as Ba1 counts that element's sites, in the structure's order.", "Our list of phases has no other structure of this formula, so none was compared.", "The relaxed crystal is itself among the listed phases, one from the Materials Project.", "In our tests on oxides, the gap in r²SCAN with a U missed measured ones by 0.5 eV on average, and was about as often too wide as too narrow.", "r²SCAN+U can choose the wrong magnetic order, or give one to a crystal that really has none."], "caution": "Some of these results are doubtful; see the notes after them.", "structure": {"cell": {"a": 5.415, "b": 7.042, "c": 14.727, "alpha": 84.31, "beta": 88.05, "gamma": 89.78}, "sites": [["Ba", "2i", 0.2359, 0.3466, 0.6627], ["Ba", "2i", 0.2603, 0.1744, 0.3994], ["Mn", "1a", 0, 0, 0], ["Mn", "1c", 0, 0.5, 0], ["Mn", "2i", 0.4835, 0.2479, 0.9976], ["Ti", "2i", 0.2256, 0.798, 0.7975], ["Si", "2i", 0.2786, 0.4886, 0.1851], ["Si", "2i", 0.2809, 0.9309, 0.1889], ["P", "2i", 0.2509, 0.7198, 0.4782], ["O", "2i", 0.0241, 0.836, 0.4441], ["O", "2i", 0.0223, 0.392, 0.2232], ["O", "2i", 0.0266, 0.0118, 0.2299], ["O", "2i", 0.1313, 0.2592, 0.9571], ["O", "2i", 0.2232, 0.7796, 0.9172], ["O", "2i", 0.24, 0.6999, 0.5842], ["O", "2i", 0.2555, 0.5286, 0.4371], ["O", "2i", 0.281, 0.7021, 0.2177], ["O", "2i", 0.3011, 0.5027, 0.0722], ["O", "2i", 0.2999, 0.9693, 0.0759], ["O", "2i", 0.4752, 0.9914, 0.7671], ["O", "2i", 0.4803, 0.6141, 0.7719], ["O", "2i", 0.4844, 0.8349, 0.445]], "relaxed_in": "r²SCAN+U (U = 1.7 eV on Mn and 1.4 eV on Ti)", "before_relaxation": {"source": "a calculated one from the Materials Project", "space_group": "P-1", "cell": {"a": 5.458, "b": 7.111, "c": 15.045, "alpha": 84.27, "beta": 88.29, "gamma": 89.8}, "sites": [["Ba", "2i", 0.2251, 0.3412, 0.6652], ["Ba", "2i", 0.2623, 0.1762, 0.4013], ["Mn", "1a", 0, 0, 0], ["Mn", "1c", 0, 0.5, 0], ["Mn", "2i", 0.4864, 0.2482, 0.9995], ["Ti", "2i", 0.207, 0.7949, 0.7996], ["Si", "2i", 0.2966, 0.4895, 0.1845], ["Si", "2i", 0.2978, 0.9334, 0.1872], ["P", "2i", 0.2535, 0.7177, 0.4756], ["O", "2i", 0.0268, 0.8378, 0.4443], ["O", "2i", 0.0432, 0.3911, 0.2249], ["O", "2i", 0.0438, 0.0131, 0.2289], ["O", "2i", 0.1346, 0.2591, 0.9557], ["O", "2i", 0.2083, 0.7738, 0.9178], ["O", "2i", 0.2418, 0.6872, 0.58], ["O", "2i", 0.2562, 0.5334, 0.4292], ["O", "2i", 0.3018, 0.7043, 0.2155], ["O", "2i", 0.3098, 0.5009, 0.0727], ["O", "2i", 0.3103, 0.9716, 0.0753], ["O", "2i", 0.4564, 0.9877, 0.7699], ["O", "2i", 0.4574, 0.6103, 0.774], ["O", "2i", 0.4885, 0.8336, 0.4451]]}}, "values": {"formation_energy_eV_per_atom": -2.971, "energy_above_hull_meV_per_atom": 30, "band_gap_eV": 0.57, "gap_is_direct": false, "least_direct_gap_eV": 0.64, "density_g_per_cm3": 4.33, "volume_Å3_per_atom": 13.3, "magnetic_order": "ferromagnetic", "kind_of_order_is_decided_in_this_method": false, "net_moment_μB_per_formula_unit": 9.0, "dimensions_of_bonding": 3, "is_polar": false, "nearest_neighbours_Å": {"P–O": 1.53, "Si–O": 1.61, "Ti–O": 1.75, "Mn–O": 1.98, "Ba–O": 2.58}, "neighbours": {"Ba1": "11 O at 2.58 to 3.26 Å [1 more O at 3.44 Å]", "Ba2": "11 O at 2.61 to 3.19 Å", "Mn1": "6 O (4 at 2.00 and 2 at 2.37 Å) [MnO₆ octahedron, uneven bonds, angles 73 to 107°]", "Mn2": "6 O (2 at 1.98, 2 at 1.99 and 2 at 2.50 Å)", "Mn3": "6 O at 2.02 to 2.39 Å", "Ti": "5 O at 1.75 to 1.95 Å [TiO₅ square pyramid]", "Si1 and Si2": "4 O at 1.61 to 1.66 Å [SiO₄ tetrahedron, angles 105 to 114°]", "P": "4 O (1 at 1.53, 2 at 1.54 and 1 at 1.55 Å)", "O1, O6 and O13": "1 P at 1.54 to 1.55 Å and 3 Ba at 2.58 to 2.88 Å", "O2, O3, O11 and O12": "1 Si at 1.61 Å, 1 Ti at 1.93 to 1.95 Å (Si–O–Ti 138 to 144°) and 2 Ba at 2.93 to 3.19 Å", "O4": "3 Mn (1 at 1.99, 1 at 2.00 and 1 at 2.02 Å)", "O5": "1 Ti at 1.75 Å and 3 Mn (1 at 2.05, 1 at 2.37 and 1 at 2.50 Å)", "O7": "1 P at 1.53 Å and 3 Ba (1 at 2.61 and 2 at 3.16 Å)", "O8": "2 Si at 1.62 Å (148° apart) and 2 Ba at 3.20 and 3.26 Å", "O9 and O10": "1 Si at 1.66 Å and 3 Mn (1 at 1.98 to 2.00 and 2 at 2.25 to 2.39 Å)"}, "shortest_distances_of_other_pairs_Å": {"Si–Si": 3.12, "Mn–Mn": 3.15, "Mn–Si": 3.15, "Ba–P": 3.29, "Ti–Si": 3.31, "Mn–Ti": 3.44, "Ba–Si": 3.67, "Ba–Ti": 3.91}, "lowest_mixture_of_other_formulas": [{"formula": "BaTiSi3O9", "space_group": "P-6c2", "share_of_atoms": 0.333, "formation_energy_eV_per_atom": -3.272, "structure_is_from": "the Materials Project"}, {"formula": "Ba3(PO4)2", "space_group": "R-3m", "share_of_atoms": 0.309, "formation_energy_eV_per_atom": -3.242, "structure_is_from": "the Materials Project"}, {"formula": "Mn7SiO12", "space_group": "I4_1/acd", "share_of_atoms": 0.159, "formation_energy_eV_per_atom": -2.225}, {"formula": "MnTiO3", "space_group": "R-3", "share_of_atoms": 0.119, "formation_energy_eV_per_atom": -2.84, "structure_is_from": "the Materials Project"}, {"formula": "MnSiO3", "space_group": "P-1", "share_of_atoms": 0.079, "formation_energy_eV_per_atom": -2.711, "structure_is_from": "the Materials Project"}], "energy_above_that_mixture_meV_per_atom": 30}, "notes_on_the_results": {"notes": ["Through its 11 O, Ba1 shares faces with 2 Ba, edges with 5 Ba, 2 Ti, 4 Si and 2 P, and a corner with 1 P. Through its 11 O, Ba2 shares faces with 2 Ba, edges with 5 Ba, 2 Ti, 2 Si and 3 P, and corners with 2 Ba and 1 P. Through their 6 O, Mn1 and Mn2 each share edges with 6 Mn, and corners with 2 Ti and 2 Si. Through its 6 O, Mn3 shares edges with 6 Mn, and corners with 1 Ti and 4 Si. Through its 5 O, Ti shares edges with 4 Ba, and corners with 3 Mn and 4 Si. Through its 4 O, each Si shares edges with 3 Ba, and corners with 3 Mn, 2 Ti and 1 Si (Si–O–Si 148°). Through its 4 O, P shares edges with 5 Ba, and corners with 2 Ba.", "The formation energy is relative to bcc Ba, Mn's fitted energy, Ti's fitted energy, diamond Si, black P (measured enthalpies usually start from red P or else from white P, which lies higher) and O₂'s fitted energy.", "The magnetic order is undecided, since the lowest states are too close to rank with confidence.", "Occupations of the d shells' natural orbitals, out of 1 for each spin, with U = 1.7 eV on Mn and 1.4 eV on Ti: Mn1, majority 1.00 × 2, 0.99, 0.98, 0.57 and minority 0.21, 0.10, 0.07, 0.05, 0.03; Mn2, majority 1.00 × 2, 0.99, 0.98, 0.57 and minority 0.22, 0.09, 0.08, 0.05, 0.03; Mn3, majority 1.00 × 2, 0.99 × 2, 0.95 and minority 0.11, 0.07, 0.05, 0.03, 0.02; Ti, majority 0.29, 0.28, 0.20, 0.19, 0.15 and minority 0.28, 0.27, 0.18, 0.17, 0.15.", "The electrons with a U may settle in several states, and this is the lowest that a search found in this cell.", "The band gap is indirect, from the zone-boundary point k = (0, 0.5, 0) to the zone-boundary point k = (0.5, 0, 0). Both edges of the gap belong to the majority spin. The least direct gap within one spin lies at the zone-boundary point k = (0.5, 0, 0.5). Here k is in the reciprocal axes of the conventional cell."]}, "run_times": {"relaxation_and_ground_state": ["The learned potential PET-OMat, first guess at the structure, which DFT may not use (42 atoms): 16 s on 4 vCPUs (AMD EPYC).", "r²SCAN+U single point, 4 runs (42 atoms, spin-polarised): from 27 s (12 k-points, light settings) to 3.0 min (24 k-points) on 4 vCPUs, summing to 7.2 min.", "r²SCAN+U single point (42 atoms, 96 k-points, spin-polarised): 6 s on one H100 GPU.", "r²SCAN+U single point, 26 runs (spin-polarised): from 23 s (42 atoms, 32 k-points, light settings) to 2.4 min (42 atoms, 80 k-points) on 16 vCPUs (AMD EPYC), summing to 23 min.", "r²SCAN+U search for the lowest filling of the orbitals, 2 runs (42 atoms, 6 k-points, spin-polarised, light settings): 42 to 90 s each on 4 vCPUs (Intel Xeon).", "r²SCAN+U relaxation (42 atoms, 32 k-points, spin-polarised, 7 steps): 8 s on one H100 GPU.", "r²SCAN+U relaxation, 2 runs (spin-polarised): 77 s (42 atoms, 32 k-points, 6 steps) and 2.3 min (84 atoms, 24 k-points, 7 steps) on 16 vCPUs (AMD EPYC).", "r²SCAN+U single point with band energies, 2 runs (42 atoms, 80 k-points, spin-polarised): 74 s (bands at 66 k-points) and 2.7 min (bands at 155 k-points) on 16 vCPUs.", "Together these used 8.9 vCPU-hours and 14 s of an H100."]}}